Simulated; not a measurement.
{"formula": "KYSiS4", "space_group": "P2_1", "property": "electric field gradients and quadrupole couplings", "method": {"name": "r²SCAN", "program": "dft", "known_error": "In our tests on 74 crystals, 83 quadrupole couplings of various elements lay typically 10% from the measured ones, and within 25% four times in five, though small ones can be far off."}, "notes": ["The gradients are for atoms at rest. Vzz is the tensor's principal value of largest size. A coupling is the size of eQVzz/h, for the isotope's tabulated quadrupole moment Q (Stone, IAEA, INDC(NDS)-0833, 2021). A site's number counts its element's sites in the structure's order.", "The remaining notes are on the crystal's structure and ground state.", "The gap in r²SCAN is typically 20 to 30% too narrow, by our tests."], "caution": "Some of these results are doubtful; see the notes after them.", "values": {"sites": {"K": {"Vzz_1e21_V_per_m2": 0.86, "asymmetry": 0.44, "Vzz_axis": "at 53° to its shortest bond (to S)", "isotope": "39K", "quadrupole_coupling_size_MHz": 1.26, "highest_NQR_line_MHz": 0.648}, "Y": {"Vzz_1e21_V_per_m2": 3.76, "asymmetry": 0.83}, "Si": {"Vzz_1e21_V_per_m2": -1.08, "asymmetry": 0.58}, "S1": {"Vzz_1e21_V_per_m2": 8.57, "asymmetry": 0.43, "isotope": "33S", "quadrupole_coupling_size_MHz": 14.4, "highest_NQR_line_MHz": 7.41}, "S2": {"Vzz_1e21_V_per_m2": 10.0, "asymmetry": 0.33, "isotope": "33S", "quadrupole_coupling_size_MHz": 16.8, "highest_NQR_line_MHz": 8.57}, "S3": {"Vzz_1e21_V_per_m2": 8.82, "asymmetry": 0.09, "isotope": "33S", "quadrupole_coupling_size_MHz": 14.8, "highest_NQR_line_MHz": 7.41}, "S4": {"Vzz_1e21_V_per_m2": 8.09, "asymmetry": 0.18, "isotope": "33S", "quadrupole_coupling_size_MHz": 13.6, "highest_NQR_line_MHz": 6.82}}}, "structure": {"cell": {"a": 6.408, "b": 6.622, "c": 8.594, "beta": 107.49}, "sites": [["K", "2a", 0.232, 0, 0.4353], ["Y", "2a", 0.2702, 0.0217, 0.9499], ["Si", "2a", 0.2785, 0.4846, 0.1751], ["S", "2a", 0.0791, 0.4311, 0.9324], ["S", "2a", 0.0816, 0.4856, 0.3308], ["S", "2a", 0.4759, 0.7489, 0.2018], ["S", "2a", 0.4814, 0.7526, 0.7783]], "relaxed_in": "r²SCAN", "starting_structure": "a calculated one from the Materials Project"}, "ground_state": {"method": "r²SCAN", "program": "dft", "energy_above_hull_meV_per_atom": 0, "magnetic_order": "none"}, "notes_on_the_results": {"notes": ["Where the asymmetry is near 1, Vzz's sign and axis say little."]}, "run_times": {"this_property": ["r²SCAN single point with electric field gradients (14 atoms, 120 k-points): 10 s on 16 vCPUs (AMD EPYC)."]}}